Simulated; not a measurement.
{"formula": "MgHfF6", "space_group": "Fm-3m", "property": "electric field gradients and quadrupole couplings", "method": {"name": "r²SCAN", "program": "dft", "known_error": "In our tests on 74 crystals, 83 quadrupole couplings of various elements lay typically 10% from the measured ones, and within 25% four times in five, though small ones can be far off."}, "notes": ["The gradients are for atoms at rest. Vzz is the tensor's principal value of largest size.", "Spin–orbit coupling is left out, which can move the gradients at and beside Hf. In our tests it moved some heavy elements' by next to nothing, and Bi's in Bi₂Se₃ by over half.", "The remaining notes are on the crystal's structure and ground state.", "The gap of a halide in r²SCAN is typically 25 to 35% too narrow, by our tests."], "values": {"sites": {"Mg": {"Vzz_1e21_V_per_m2": 0.0}, "Hf": {"Vzz_1e21_V_per_m2": 0.0}, "F": {"Vzz_1e21_V_per_m2": 6.02, "asymmetry": 0.0, "Vzz_axis": "along ⟨100⟩ (along its bonds to Hf and Mg)"}}}, "structure": {"cell": {"a": 7.952}, "sites": [["Mg", "4a", 0, 0, 0], ["Hf", "4b", 0.5, 0.5, 0.5], ["F", "24e", 0.2486, 0, 0]], "relaxed_in": "r²SCAN", "starting_structure": "a calculated one, made by putting other elements into a structure from the Materials Project or the Crystallography Open Database and relaxing it with the learned potential PET-OMat"}, "ground_state": {"method": "r²SCAN", "program": "dft", "energy_above_hull_meV_per_atom": 0, "magnetic_order": "none"}, "notes_on_the_results": {"notes": ["Among the atoms of F, Vzz lies along 3 different directions.", "By Löwdin's projections, F's p orbital along the axis of Vzz holds 1.85 electrons, and the two across it 1.91 each on average. These counts move charge from anions to cations, so they compare only between sites with like neighbours, and to about 0.03 electron. In our tests an imbalance of under 0.2 electron followed the gradient poorly."]}, "run_times": {"this_property": ["r²SCAN single point with electric field gradients (8 atoms, 7×7×7 k-mesh): 4 s on 4 vCPUs (AMD EPYC).", "r²SCAN single point (8 atoms, 7×7×7 k-mesh): 5 s on 4 vCPUs (AMD EPYC).", "Together these used 36 vCPU-seconds."]}}